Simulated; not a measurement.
{"material": "Pd₃Sn on GaN(000-1)", "family": "contacts to nitride semiconductors", "design": {"semiconductor": "GaN", "face": "(000-1)", "contact": "Pd3Sn"}, "name": "Pd₃Sn on GaN(000-1)", "semiconductor": "GaN", "semiconductor_face": "(000-1)", "contact": "Pd3Sn", "contact_structure": "relaxed from COD 9004160", "contact_space_group": "Pm-3m", "spin": "none, so any magnetic order is left out", "terminating_element": null, "segregated_element": null, "method": "Periodic cells of alternating semiconductor and contact, each with two interfaces and its own orientation of the contact, which takes the strain. The learned potential PET-MAD chose each cell's endings and arrangement. Our DFT code then relaxed all but the semiconductor's middle in r²SCAN (PAW, 480 eV). A barrier joins r²SCAN's Fermi level to the bulk's HSE06 band edges through the electrostatic potential in that middle, with spin–orbit coupling in the valence edge. It is the named face's, and the interface energy is the mean of that face's and the opposite one's. The interface energy is against the bulk semiconductor and the strained contact, whose strain energy is the learned potential's, at the chemical potentials given, which are in the middle of any range that is left free, and against the pure element for any added atoms. That with no reservoir has each cell at the potentials that favour it least, of those that the two crystals allow. A relaxation has settled once its forces are under 0.12 eV/Å and the next step promises under 0.03 eV, or once they are under 0.35 eV/Å and two steps have gained under 0.03 eV.", "check_against_measurements": {"summary": "This method failed its comparison with measurements on such contacts. Against published electron barriers of 13 contacts on GaN and AlN, it was 1.16 eV off (root mean square), though studies of n-type and p-type layers differ by more than that among themselves. Within one study, the difference between two contacts was 1.00 eV off, which is worse than the 0.42 eV of predicting none. AlGaN₂, BN, most compounds and interface energies are unchecked. That comparison came before the search was made to favour stoichiometric faces, and a rerun of most of its cases was still worse than predicting none. The calculated gaps of GaN and AlN are 3.15 and 5.61 eV, against a measured 3.43 (Liu et al., MRS Proceedings) and 6.02 (Physical Review B 82, 075208, 2010). So these values are this method's, and aren't known to be a real contact's.", "properties": {}}, "notes": ["with one cell, the barrier is that of the arrangement found, and another search could give a different one", "on this polar face the barrier is rough, as the potential's slope in the semiconductor's middle is followed in a straight line to the face", "every interface is clean and at 0 K; the search lets the outer 3 to 4 Å of each crystal mix, which for a reactive metal can take up most or all of the contact, as that may be only 11 Å thick", "the search is short and can miss the lowest arrangement, and the barriers have no image lowering or band bending", "the k-mesh is shifted to leave out the zone's centre, so states at a band's very edge aren't sampled; a negative barrier means that the Fermi level lies in the band, and its size is rough", "VASP supplied the band edges' small steps from the k-mesh to the true extrema, and the spin–orbit shift", "in choosing the cells, any more or less N than a stoichiometric face has was priced at whichever end of the semiconductor's range of chemical potentials favours it least", "the search could add or remove outer atoms, so the element that meets the contact needn't be the one that usually ends this face"], "electron_barrier_eV": 1.15, "hole_barrier_eV": 2.0, "hse06_band_gap_eV": 3.15, "interface_energy_J_per_m2": 1.02, "interface_energy_with_no_reservoir_J_per_m2": 1.52, "values_are": "means over the cells", "cells_without_a_result": 0, "barrier_standard_error_eV": 0.27, "barrier_standard_error_is": "from the 0.27 eV by which such a contact's cells usually scatter", "chemical_potentials_against_the_elements_eV": {"Ga": -0.65, "N": -0.65, "Pd": -0.36, "Sn": -1.08}, "cells": [{"contact_face": "(111)", "contact_strains_percent": [-2.4, -2.4], "area_angstrom2": 26.4, "formula": "Ga26N24Pd19Sn6", "electron_barrier_eV": 1.15, "hole_barrier_eV": 2.0, "interface_energy_J_per_m2": 1.02, "rough_electron_barrier_at_the_opposite_face_eV": 1.24, "k_mesh": [6, 6, 1], "largest_force_eV_per_angstrom": 0.061, "relaxation_settled": true, "thickest_mixed_layer_angstrom": 0.0, "contact_atoms": 25, "contact_atoms_over_3.6_angstrom_from_the_semiconductors": 17, "structure_from_the_learned_potential": {"lattice_angstrom": [[4.783, 2.761, 0.0], [-4.783, 2.761, 0.0], [-1.347, -0.773, 37.275]], "species": ["Sn", "Pd", "Pd", "Pd", "Sn", "Pd", "Pd", "Pd", "Ga", "Ga", "Ga", "N", "N", "N", "Ga", "Ga", "Ga", "N", "N", "N", "Ga", "Ga", "Ga", "N", "N", "N", "Ga", "Ga", "Ga", "N", "N", "N", "Ga", "Ga", "Ga", "N", "N", "N", "Ga", "Ga", "Ga", "N", "N", "N", "Ga", "Ga", "Ga", "N", "N", "N", "Ga", "Ga", "Ga", "N", "N", "N", "Ga", "Pd", "Ga", "Pd", "Pd", "Pd", "Sn", "Pd", "Pd", "Pd", "Sn", "Pd", "Sn", "Pd", "Pd", "Pd", "Sn", "Pd", "Pd"], "cartesian_positions_angstrom": [[0.022, 3.678, -15.542], [0.011, 0.962, -15.615], [2.455, 2.286, -15.61], [-2.404, 2.268, -15.609], [-3.171, 3.682, -13.357], [4.073, 2.36, -13.118], [1.629, 3.591, -13.117], [-0.863, 2.332, -13.113], [-0.02, 5.496, -10.716], [1.587, 2.788, -10.717], [-1.562, 2.749, -10.713], [-3.187, 3.678, -10.111], [3.189, 3.677, -10.041], [0.001, 3.677, -10.021], [1.595, 0.917, -8.118], [-1.594, 0.916, -8.08], [0.001, 3.678, -8.07], [0.006, 0.001, -7.466], [1.596, 2.75, -7.466], [-1.602, 2.759, -7.466], [-1.597, 2.761, -5.505], [0.004, 0.001, -5.504], [1.596, 2.756, -5.504], [-3.188, 3.68, -4.871], [3.188, 3.68, -4.876], [0.0, 3.68, -4.878], [-3.188, 3.682, -2.917], [3.188, 3.682, -2.917], [0.0, 3.682, -2.917], [-1.594, 2.761, -2.277], [0.0, 0.0, -2.277], [1.594, 2.761, -2.277], [-1.594, 2.761, -0.32], [0.0, 0.0, -0.32], [1.594, 2.761, -0.32], [-3.188, 3.682, 0.32], [3.188, 3.682, 0.32], [0.0, 3.682, 0.32], [-3.188, 3.682, 2.277], [3.188, 3.682, 2.277], [0.0, 3.682, 2.277], [-1.594, 2.761, 2.917], [0.0, 0.0, 2.917], [1.594, 2.761, 2.917], [-1.593, 2.759, 4.86], [-0.004, 0.006, 4.861], [1.598, 2.766, 4.875], [-3.187, 3.673, 5.499], [3.196, 3.689, 5.526], [-0.01, 3.69, 5.499], [0.014, 3.684, 7.442], [1.604, 0.938, 7.442], [3.178, 3.682, 7.487], [1.592, 2.764, 8.009], [-4.775, 2.761, 8.115], [-1.593, 2.774, 8.127], [0.19, 0.101, 10.032], [1.14, 2.504, 10.075], [-1.415, 2.866, 10.052], [-0.556, 4.26, 11.992], [-2.984, 2.902, 11.995], [-0.574, 1.494, 12.095], [1.899, 2.926, 12.46], [1.063, 1.503, 14.576], [1.051, 4.297, 14.579], [3.484, 2.9, 14.594], [-1.332, 2.899, 14.514], [0.266, 2.905, 16.925], [-4.512, 2.906, 17.003], [-2.122, 1.529, 16.931], [-2.12, 4.283, 16.931], [-2.914, 2.896, 19.316], [1.864, 2.906, 19.27], [-0.539, 4.289, 19.315], [-0.52, 1.538, 19.316]]}, "structure_relaxed_in_r2scan": {"lattice_angstrom": [[4.783, 2.761, 0.0], [-4.783, 2.761, 0.0], [-1.38, -0.78, 37.29]], "species": ["Sn", "Pd", "Pd", "Pd", "Sn", "Pd", "Pd", "Pd", "Ga", "Ga", "Ga", "N", "N", "N", "Ga", "Ga", "Ga", "N", "N", "N", "Ga", "Ga", "Ga", "N", "N", "N", "Ga", "Ga", "Ga", "N", "N", "N", "Ga", "Ga", "Ga", "N", "N", "N", "Ga", "Ga", "Ga", "N", "N", "N", "Ga", "Ga", "Ga", "N", "N", "N", "Ga", "Ga", "Ga", "N", "N", "N", "Ga", "Pd", "Ga", "Pd", "Pd", "Pd", "Sn", "Pd", "Pd", "Pd", "Sn", "Pd", "Sn", "Pd", "Pd", "Pd", "Sn", "Pd", "Pd"], "cartesian_positions_angstrom": [[0.032, 3.687, -15.53], [0.023, 0.969, -15.65], [2.461, 2.292, -15.636], [-2.394, 2.279, -15.632], [-3.181, 3.687, -13.359], [4.073, 2.386, -13.148], [1.626, 3.58, -13.131], [-0.89, 2.34, -13.14], [-0.034, 5.493, -10.733], [1.589, 2.796, -10.723], [-1.557, 2.739, -10.731], [-3.189, 3.676, -10.123], [3.188, 3.676, -10.023], [-0.001, 3.677, -10.016], [1.594, 0.917, -8.132], [-1.594, 0.917, -8.079], [-0.0, 3.679, -8.075], [0.009, 0.003, -7.459], [1.594, 2.748, -7.46], [-1.604, 2.763, -7.46], [-1.599, 2.762, -5.505], [0.004, 0.001, -5.505], [1.594, 2.754, -5.506], [-3.188, 3.68, -4.865], [3.188, 3.68, -4.873], [0.0, 3.68, -4.873], [-3.188, 3.682, -2.917], [3.188, 3.682, -2.917], [0.0, 3.682, -2.917], [-1.594, 2.761, -2.277], [0.0, 0.0, -2.277], [1.594, 2.761, -2.277], [-1.594, 2.761, -0.32], [0.0, 0.0, -0.32], [1.594, 2.761, -0.32], [-3.188, 3.682, 0.32], [3.188, 3.682, 0.32], [0.0, 3.682, 0.32], [-3.188, 3.682, 2.277], [3.188, 3.682, 2.277], [0.0, 3.682, 2.277], [-1.594, 2.761, 2.917], [0.0, 0.0, 2.917], [1.594, 2.761, 2.917], [-1.595, 2.757, 4.863], [-0.005, 0.003, 4.866], [1.596, 2.764, 4.878], [-3.187, 3.672, 5.498], [3.194, 3.688, 5.526], [-0.011, 3.687, 5.499], [0.013, 3.68, 7.447], [1.602, 0.938, 7.446], [3.174, 3.679, 7.492], [1.586, 2.76, 8.016], [-4.776, 2.758, 8.11], [-1.596, 2.773, 8.136], [0.221, 0.113, 10.02], [1.16, 2.538, 10.093], [-1.398, 2.877, 10.057], [-0.528, 4.272, 11.989], [-2.966, 2.906, 11.981], [-0.556, 1.489, 12.08], [1.924, 2.926, 12.485], [1.058, 1.496, 14.57], [1.053, 4.3, 14.574], [3.492, 2.894, 14.609], [-1.33, 2.899, 14.519], [0.252, 2.908, 16.9], [-4.521, 2.905, 17.041], [-2.134, 1.523, 16.918], [-2.14, 4.278, 16.92], [-2.92, 2.885, 19.318], [1.844, 2.903, 19.274], [-0.562, 4.282, 19.304], [-0.531, 1.542, 19.3]]}}], "notes_on_the_results": {"notes": ["the search could add or remove atoms at the chemical potentials given, as if from a reservoir, and the interface energy includes what that gained; had the two crystals been their only source, with pure elements left over, the same cells would give 1.52 J/m², or less if those elements reacted in turn"]}, "run_times": ["structure search with the learned potential PET-MAD, 2 runs (75 to 138 atoms): 457 to 546 s each on 16 vCPUs (AMD EPYC).", "r²SCAN relaxation in our DFT code (75 atoms): 197 s on 16 vCPUs (AMD EPYC).", "r²SCAN single point in our DFT code (75 atoms): 304 s on 16 vCPUs (Intel Xeon)."]}